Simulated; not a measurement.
{"formula": "LiSrN", "space_group": "P4_2/mmc", "property": "band gap", "method": {"name": "HSE06, without phonons or spin–orbit coupling, but for the values that name the coupling", "program": "dft", "known_error": "In our tests on 150 semiconductors to which it gave 1 to 4 eV, HSE06 missed the measured gap by 0.3 eV on average, and was up to about 1 eV too narrow in ionic ones."}, "values": {"band_gap_eV": 1.14, "gap_type": "indirect", "valence_top_at": "M", "conduction_bottom_at": "Γ", "least_direct_gap_eV": 1.74, "least_direct_gap_at": "Γ", "band_gap_with_spin_orbit_eV": 1.13}, "structure": {"cell": {"a": 3.911, "c": 7.059}, "sites": [["Li", "2a", 0, 0, 0], ["Sr", "2f", 0.5, 0.5, 0.25], ["N", "2c", 0, 0.5, 0]], "relaxed_in": "r²SCAN", "starting_structure": "a calculated one from the Materials Project"}, "ground_state": {"method": "r²SCAN", "program": "dft", "energy_above_hull_meV_per_atom": 0, "band_gap_eV": 0.63, "magnetic_order": "none"}, "notes_on_the_results": {"notes": ["The gap with spin–orbit coupling is HSE06's, less the 0.01 eV that the coupling takes from the gap in r²SCAN on this structure."]}, "run_times": {"this_property": ["HSE06 single point (6 atoms, 128 k-points): 6 s on 16 vCPUs (AMD EPYC).", "r²SCAN+SOC single point with band energies (6 atoms, 128 k-points, with a search for the band edges over many further k-points): 7 s on 16 vCPUs (AMD EPYC).", "Together these used 3.5 vCPU-minutes.", "Of these, the runs added for a study of the band edges with spin–orbit coupling (methods run: r²SCAN+SOC) used 1.9 vCPU-minutes.", "A calculation may also rest on runs that weren't added for it."]}}